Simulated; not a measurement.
{"material": "amorphous Al₀.₆Be₀.₄O₁.₃ on GaN", "family": "amorphous insulators on GaN and silicon carbide", "design": {"channel": "GaN", "host": "Al", "guest": "Be", "share": 0.4, "nitrogen": 0}, "what": "band alignment of amorphous Al₀.₆Be₀.₄O₁.₃ on GaN(0001)", "method": "The line-up is the mean of 10 stacks in r²SCAN, and the insulator's edges are the median of 6 vibrating cells in dielectric-dependent PBE0. All were quenched with the learned potential PET-MAD. The channel's edges are HSE06's, with spin–orbit coupling. The code is our DFT code, but for the channel's lattice and spin–orbit shift and the permittivity, which are VASP's. The interfaces are abrupt, with no interlayer. A stack has a gap if r²SCAN gives it over 0.3 eV at its one k-point. The others are averaged in, and the barriers are unsound if they are the majority. The optical permittivity is from r²SCAN in VASP.", "check_against_measurements": {"summary": "Barriers for holes were compared with 18 photoemission values from three groups, mostly of simple oxides on GaN. A change of insulator within one group's values was 0.63 eV off, against 1.03 eV for predicting no change, but among the metal oxides alone it was hardly better than predicting no change. Barriers for electrons failed the same check (1.6 eV off, no better than no change), and oxynitrides, the interface's own dipole and the other properties are unchecked.", "properties": {"barrier for holes": {"bar": "missed, with an error in a change of 0.63 eV, where 0.5 was allowed and predicting no change gives 1.03", "least_change_taken_as_resolved": "0.65 eV"}}, "failed": {"barrier for electrons": "an error in a change of 1.63 eV, against a bar of 0.50 and 1.60 for predicting no change"}}, "known_limit": "Against 12 measured cases on GaN and SiC, ten of this method's conduction edges were within about 0.8 eV, as often high as low. MgO's was about 3 eV too low, and that of an oxide of Al and Ti 1.5 eV too high. So a change in the barrier for electrons between insulators was no better than predicting none.", "caveats": ["By our own rule, a cell is partly crystallised if its cations' strongest Bragg peak is over half a perfect crystal's. Glassy ones have 0.15 to 0.4 of it, and some lie between.", "The hybrid's gaps of these glasses can miss those of real films by about 2 eV either way. Silica's is 9.9 eV against a measured 8.9 (Afanas'ev and Stesmans, 2000), and MgO's barriers on GaN are 2.3 eV for holes and 0.1 for electrons, against a measured 1.2 and 2.8 (Supardan and colleagues, 2019)."], "against_photoemission": "This very pair wasn't compared. In the check's Al₂O₃ on GaN, the insulator's conduction edge over the channel's valence edge is 0.13 eV above the median of 3 series of measurements (whose values span 0.8 eV), and the barrier for holes is within 0.1 eV of the median of 2 series of measurements (whose values span 0.8 eV). In the check's Al₀.₆₄Ti₀.₃₆O₁.₆₈ on GaN, the insulator's conduction edge over the channel's valence edge is 1.55 eV above one group's measured value, and the barrier for holes is 0.66 eV above one group's measured value. This design may miss by another amount.", "percent_of_stacks_with_a_gap": 100.0, "channel_gap_ev": 3.154, "values": {"electron_barrier_ev": 2.689, "hole_barrier_ev": 1.807, "insulator_gap_ev": 7.65, "density_g_cm3": 2.639, "optical_permittivity": 2.576}, "standard_errors_of_sampling": {"electron_barrier_ev": 0.153, "hole_barrier_ev": 0.167, "insulator_gap_ev": 0.126, "density_g_cm3": 0.041, "optical_permittivity": 0.028}, "partly_crystallised_but_counted_with_the_rest": {"stacks": "0 of 10", "cells_of_the_glass": "0 of 6"}, "definitions": "The barrier for holes is the channel's valence edge less the insulator's, and that for electrons is the insulator's conduction edge less the channel's. By our own rule, the glass's valence edge passes over one filled level for every 20 anions, which in oxides usually puts it 0.2 to 0.7 eV under the highest, and with nitrogen can put it further. Its conduction edge passes over up to as many empty levels that are spread over fewer than ten atoms.", "run_times": ["r²SCAN and HSE06 on the channel's crystal in our DFT code (4 atoms): 11 s on 16 vCPUs (Intel Xeon).", "melt, quench and vibrations of the glass with PET-MAD, 6 runs (131 atoms): 3,506 to 3,653 s each on 4 vCPUs (AMD EPYC).", "r²SCAN relaxation of the glass in our DFT code, 6 runs (131 atoms): 141 to 347 s each on 16 vCPUs (AMD EPYC, Intel Xeon).", "levels of the glass in our DFT code, once with HSE06 and twice with dielectric-dependent PBE0, 6 runs (131 atoms): 194 to 247 s each on 16 vCPUs (AMD EPYC, Intel Xeon).", "melt and quench of the insulator on the channel with PET-MAD, 10 runs (315 atoms): 1,652 to 4,198 s each on 16 vCPUs (AMD EPYC).", "r²SCAN relaxation of the stack in our DFT code, 10 runs (405 atoms): 335 to 1,091 s each on 16 vCPUs (AMD EPYC, Intel Xeon)."]}